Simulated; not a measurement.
{"formula": "ScInTe3", "space_group": "Cmc2_1", "property": "point defect", "of": {"defect": "Pm on In's site"}, "method": {"name": "HSE06 supercell at one k-point, with the atoms held where r²SCAN+rVV10 left them after a search in PBEsol, and corrected for its size, with the 4f electrons of Pm held in the core, as many as Pm³⁺ has", "program": "VASP 6.6.1, with our DFT code for the band gap and the permittivities, and pydefect 0.10.1 for the correction", "known_error": "This sort of defect wasn't checked systematically, but donors' levels deeper than 0.1 eV were 0.3 eV from measured ones on average, and anion vacancies' 0.5 eV; any level at which the 4f shell of Pm gains or loses an electron is missing, and so is any charge that needs one."}, "notes": ["Charges from +2 to −2 were calculated, in a supercell of 50 atoms whose images lie 11.1 Å apart. There, at one mean-value k-point, away from Γ, VASP relaxed 15 defect structures with PBEsol, and then, with r²SCAN+rVV10, the best at each charge that the defect held. A relaxation stops, often at its first step in the second functional, once it is predicted to gain under 4 meV more in the first or 8 meV in the second, and that gain is counted. One that runs out of steps may have up to 50 meV left. The size correction (after Kumagai and Oba) uses a static permittivity of 9.3 to 18.2 by axis.", "The 4f electrons of Pm are held in the core, so any band edge, level or trapping that they would bring is left out.", "An electron that might trap itself beside it wasn't sought. Only the nearest neighbours are listed, so longer bonds may be left out.", "The remaining notes are on the crystal's structure and ground state.", "Without spin–orbit coupling, a narrow gap in r²SCAN+rVV10 of a compound of Sb, Te, Hg or Tl can be too wide as well as too narrow.", "With spin–orbit coupling a gap in r²SCAN+rVV10 is usually too narrow, so it needn't be nearer the real one than the gap without."], "values": {"host_band_gap_eV": 1.16, "stable_charges": [0], "transition_levels": []}, "structure": {"cell": {"a": 4.281, "b": 21.829, "c": 7.065}, "sites": [["Sc", "4a", 0, 0.1675, 0], ["In", "4a", 0, 0.3809, 0.0804], ["Te", "4a", 0, 0.0582, 0.7542], ["Te", "4a", 0, 0.2683, 0.2816], ["Te", "4a", 0, 0.3964, 0.695]], "relaxed_in": "r²SCAN+rVV10", "starting_structure": "a calculated one from the Alexandria database"}, "ground_state": {"method": "r²SCAN+rVV10", "program": "our DFT code", "energy_above_hull_meV_per_atom": 18, "magnetic_order": "none"}, "notes_on_the_results": {"notes": ["VASP then ran HSE06 on one of the defect's structures and on the perfect cell, with the atoms held. Those are the states that were stable in r²SCAN or might become so, and the hybrid hasn't tested any other charge. The valence-band top is the perfect cell's highest level, moved by r²SCAN's step from its k-point to the true top, and the gap of 1.2 eV is HSE06's by our DFT code. These values leave out spin–orbit coupling, which narrows the ground state's gap by 0.27 eV.", "The defect is neutral at every Fermi level, with no level found in the gap. No positive state was found to be stable in the gap. No negative state was found to be stable in the gap.", "Counting from the valence-band top, the study from r²SCAN+rVV10's energies, in the same gap, has no level in the gap.", "At a charge of 0, it has 6 Te at 2.99 to 3.48 Å, where In had 4 Te at 2.74 to 2.84 Å, and lies 1.0 Å off the site."]}, "run_times": {"this_property": ["Our DFT code, r²SCAN single point, 2 runs (10 atoms): 9 s (36 k-points) and 17 s (120 k-points) on 4 vCPUs (AMD EPYC 9R45).", "Our DFT code, r²SCAN single point with band energies (10 atoms, 60 k-points, bands at 103 k-points): 14 s on 16 vCPUs (AMD EPYC).", "Our DFT code, r²SCAN single point with band energies, 2 runs (10 atoms): 17 s (60 k-points, bands at 16 k-points) and 19 s (80 k-points, bands at 4 k-points) on 4 vCPUs.", "Our DFT code, HSE06 single point (10 atoms, 80 k-points): 1.8 min on 32 vCPUs (AMD EPYC).", "Our DFT code, r²SCAN DFPT Γ-point phonons, permittivity and Born charges with their ground state (10 atoms, 60 k-points, 240-point k-mesh for the density and further k-points of its own for the field's response): 16 min on 4 vCPUs (Intel Xeon Platinum 8488C).", "pydefect, finite-size charge corrections, 12 runs: 1 to 2 s each on 4 vCPUs (AMD EPYC), summing to 23 s.", "Its runs, timed or not, include those on the perfect crystal, and the semilocal search for the defect's structures."]}}